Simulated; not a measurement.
{"formula": "Sn", "space_group": "Fd-3m", "property": "the elastic constants, and the bulk, shear and Young's moduli", "method": {"name": "small strains, starting from the crystal as relaxed in r²SCAN", "program": "VASP 6.6.1", "run_in": "r²SCAN", "as_run": ["VASP strained the relaxed crystal, in r²SCAN."], "in_general": "The cell is strained slightly along each independent direction, its atoms are relaxed, and the elastic constants are read from the stresses, in the ground state's own method and magnetic order. The moduli are Hill's means for a dense polycrystal at 0 K. They say how a perfect crystal gives at first, and nothing of when it yields or breaks. Our DFT code, VASP or ABINIT gives the forces and stresses, and our own scripts fit the constants to them. Outside our DFT code they also relax the atoms, and they correct VASP's stress for its cutoff."}, "notes": ["VASP strained the relaxed crystal, in r²SCAN."], "structure": {"origin_choice": 2, "cell": {"a": 6.572}, "sites": [["Sn", "8a", 0.125, 0.125, 0.125]], "relaxed_in": "r²SCAN", "starting_structure": "a measured one from the Crystallography Open Database"}, "values": {"bulk_modulus_in_GPa": 43, "shear_modulus_in_GPa": 25, "Young's_modulus_in_GPa": 64}, "notes_on_the_results": {"notes": ["Elastic constants in GPa (atoms relaxed under strains of about 2%): C₁₁ = 66.2, C₁₂ = 30.8, C₄₄ = 32.5.", "A polycrystal, by Hill's mean: bulk modulus 42.6 GPa, shear modulus 25.5 GPa, Young's modulus 63.7 GPa, Poisson's ratio 0.25."]}, "run_times": {"this_calculation": ["The learned potential PET-OMat, finite-difference Hessian to precondition DFT's relaxation, 2 runs (2 atoms): 12 to 13 s each on 4 vCPUs (AMD EPYC).", "VASP, r²SCAN relaxation in a fixed cell for the elastic constants, 2 runs (2 atoms, 18×18×18 k-mesh, 3 steps): 6.7 to 9.6 min each on 16 vCPUs.", "Together these used 4.4 vCPU-hours."]}}